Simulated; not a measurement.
{"formula": "Ca2NbWO6", "space_group": "P2_1/c", "property": "altermagnetism and spin splitting", "method": {"name": "r²SCAN+U (U = 3 eV on W)", "program": "dft", "known_error": "Its classing of a given order agreed with a second analysis for all 137 antiferromagnets in our tests, and r²SCAN overstated the largest splitting by 40% in the one metal that we set against photoemission (Yang et al., arXiv:2405.12575)."}, "notes": ["These values belong to the calculated collinear order, which may well not be the real one, and another order would have others.", "The remaining notes are on the crystal's structure and ground state.", "The gap in r²SCAN+U may be too narrow, but a U on Mo or W can also open a gap in a crystal that is really a metal.", "The magnetic orders were compared without spin–orbit coupling, which is strong on W, and can change which is lowest.", "r²SCAN+U can choose the wrong magnetic order, or give one to a crystal that really has none."], "caution": "Some of these results are doubtful; see the notes after them.", "structure": {"cell": {"a": 5.48, "b": 5.682, "c": 9.602, "beta": 125.04}, "sites": [["Ca", "4e", 0.2401, 0.0526, 0.7523], ["Nb", "2a", 0, 0, 0], ["W", "2d", 0.5, 0, 0.5], ["O", "4e", 0.1364, 0.2109, 0.4452], ["O", "4e", 0.2485, 0.6935, 0.4538], ["O", "4e", 0.3403, 0.0368, 0.243]], "relaxed_in": "r²SCAN+U (U = 3 eV on W)", "starting_structure": "a guess, made by putting other elements into a known structure and scaling its cell"}, "values": {"is_altermagnet": true, "largest_spin_moment_within_a_sphere_μB": 1.38, "wave_type": "d", "mean_splitting_in_the_top_1_eV_of_filled_states_eV": 0.029, "mean_splitting_in_the_bottom_1_eV_of_empty_states_eV": 0.028, "largest_splitting_in_those_filled_states_eV": 0.107, "is_clearly_below_other_sorts_of_order": false, "best_other_order_less_best_altermagnet_meV_per_magnetic_atom": 0.1}, "ground_state": {"method": "r²SCAN+U", "program": "dft", "energy_above_hull_meV_per_atom": 63, "magnetic_order": "antiferromagnetic"}, "notes_on_the_results": {"notes": ["In the calculated order, spins are parallel out to 5.48 Å, and opposed in all of the W–W pairs at 5.56 Å and in all at 5.58 Å. The real crystal's pattern can be another.", "It is an altermagnet, of d-wave type. No translation or inversion takes one spin's atoms to the other's, but a twofold screw rotation does. So the two spins' bands are split, with a sign that changes across two surfaces through Γ. Of the orders that were searched, the best that isn't an altermagnet lies within 0.5 meV per W of it, which is too close to rank. That compares the best order of each sort on the structure and k-points of the search's rougher runs, and so leaves out what each gains by relaxing. An order that alternates from cell to cell is no altermagnet. For each of the 7 distinct ways to double the cell, the one that is most like this order was also run, with no atom moved from this order's own relaxed structure. The lowest of those, which alternates across the (011) planes, lies 0.9 meV per W higher. The energy that is given for the best other order counts the lowest of the doubled cells too.", "The splittings leave out spin–orbit coupling, and are between each band and the same band of the other spin at its k-point. A mean splitting is over a mesh of 1,009 k-points that is skewed to keep off the planes where symmetry allows no splitting. The largest splitting found in the top 1 eV of the filled states is 0.11 eV, between −0.42 and −0.31 eV from the valence top, at a point near k = (0.38, 0.21, 0.03). Bands are paired in order of energy, which understates a splitting where they cross. Here k is in the reciprocal axes of the conventional cell. Spin–orbit coupling can quench or turn the moments of W, so the real order is unsure.", "The remaining notes are on the crystal's structure and ground state.", "The lowest calculated mixture of competing phases rests on the fitted energy of W, with which that metal's compounds are usually off by 0.1 eV for each of its atoms, and seldom by over 0.3. Alloys and other metal-rich compounds of W are left out in r²SCAN+U, and one of them might lower the mixture.", "In rougher runs, whose k-points may differ, another magnetic order lies only 0.1 meV per W above the one that is given, and has a gap in r²SCAN+U that is about 0.4 eV wider.", "A non-collinear magnetic order, of which none was calculated, is likely to be lower."]}, "run_times": {"this_property": ["r²SCAN+U single point with band energies, 2 runs (20 atoms, 150 k-points, bands at 252 k-points, spin-polarised): 42 to 49 s each on 16 vCPUs (AMD EPYC).", "r²SCAN+U single point, 8 runs (spin-polarised): from 18 s (20 atoms, 96 k-points) to 45 s (40 atoms, 48 k-points) on 16 vCPUs (AMD EPYC), summing to 4.0 min.", "Together these used 89 vCPU-minutes."]}}